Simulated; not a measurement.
{"formula": "MnCr2S4", "space_group": "Fd-3m", "property": "sound speeds, the Debye temperature, and rough estimates of the thermal conductivity", "method": {"name": "Christoffel's equation for sound, starting from the crystal as relaxed in SCAN", "program": "VASP 6.6.1", "run_in": "SCAN", "by_quantity": ["Debye temperature, longitudinal speed of sound, transverse speed of sound: SCAN, from the elastic constants"], "in_general": "The elastic constants, from strained cells in the ground state's own method, give the speeds and the Debye temperature. Cahill's model gives the conductivity of a glass, and Slack's formula a rough one for the crystal, with no scattering calculated and the anharmonicity guessed from Poisson's ratio. In our test on 51 measured crystals, with r²SCAN's elastic constants, Slack's was typically off by a factor of 2.6, either way. The ground state's own program gives the stresses. Our own scripts fit the elastic constants to them, and apply the published formulas."}, "structure": {"origin_choice": 2, "cell": {"a": 10.07}, "sites": [["Mn", "8a", 0.125, 0.125, 0.125], ["Cr", "16d", 0.5, 0.5, 0.5], ["S", "32e", 0.2612, 0.2612, 0.2612]], "relaxed_in": "SCAN", "starting_structure": "a measured one from the Crystallography Open Database"}, "values": {"longitudinal_sound_speed_of_a_polycrystal_in_km/s": 6.11, "shear_sound_speed_of_a_polycrystal_in_km/s": 3.19, "Debye_mean_of_the_sound_speeds_in_km/s": 3.55, "highest_sound_speed_in_any_direction_in_km/s": 6.39, "lowest_sound_speed_in_any_direction_in_km/s": 2.69, "acoustic_impedance_of_a_polycrystal_in_MRayl": 22.8, "Debye_temperature_from_the_elastic_constants_in_K": 402, "least_lattice_thermal_conductivity_at_300_K_by_Cahill's_model_in_W/(m_K)": 0.88, "lattice_thermal_conductivity_at_300_K_by_Slack's_formula_in_W/(m_K)": 3.6}, "notes_on_the_results": {"notes": ["Sound, from the elastic constants by VASP's SCAN: in a polycrystal 6.11 km/s lengthwise and 3.19 in shear, from a bulk modulus of 88.8 GPa, a shear modulus of 38.0 GPa and a density of 3.74 g/cm³. Its acoustic impedance is 22.8 MRayl.", "The three waves' speeds in km/s are 5.78, 3.58 and 3.58 along a. Over all directions they range from 2.69 to 6.39.", "Debye temperature: 402 K, from a mean speed of 3.55 km/s, which is over the single crystal's directions and weights the slowest waves most.", "Cahill's model gives 0.88 W/(m K) at 300 K for the conductivity that its lattice would have as a glass, which is roughly the least that it could have.", "Slack's formula gives 3.6 W/(m K) at 300 K, for 14 atoms in the primitive cell and a Grüneisen parameter of 1.85, which is only guessed from Poisson's ratio, 0.31. No scattering of phonons was calculated."]}, "run_times": {"this_calculation": ["The learned potential PET-OMat, finite-difference Hessian to precondition DFT's relaxation, 3 runs (14 atoms): 9 to 11 s each on 4 vCPUs (Intel Xeon), summing to 30 s.", "VASP, SCAN relaxation in a fixed cell for the elastic constants, 3 runs (14 atoms, 4×4×4 k-mesh, spin-polarised): from 9.5 min (2 steps) to 17 min (3 steps) on 16 vCPUs (AMD EPYC), summing to 42 min.", "Together these used 11 vCPU-hours."]}}